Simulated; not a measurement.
{"formula": "Sc2Rh5ZnB2", "space_group": "P4/mbm", "property": "dilute substitutional solute", "of": {"solute": "O", "on_the_site_of": "B"}, "method": {"name": "r²SCAN supercell, relaxed in a fixed cell and corrected for its strain", "program": "dft", "known_error": "In pure non-magnetic metals, plain r²SCAN missed 22 measured heats of solution by 0.13 eV on average and up to 0.5, 32 changes of volume by 0.6 Å³ and up to 3.8, with transition metals' the worst, and 18 bindings with a vacancy by 0.07 eV and up to 0.2, and all three heats at saturation were 0.3 to 0.7 eV too high; no compound was checked."}, "notes": ["One atom of O took the place of one of B in a supercell of 80 atoms that repeats every 11.1 Å, and the atoms were relaxed in the fixed cell."], "values": {"replaces": "B", "heat_of_solution_from_its_element_eV": -0.39, "chemical_potential_of_the_replaced_atom_for_that_heat_from_its_element_eV": -1.27, "heat_of_solution_at_saturation_eV": 4.48, "change_of_volume_Å3_per_solute_atom": 4.1}, "structure": {"cell": {"a": 9.277, "c": 3.038}, "sites": [["Sc", "4g", 0.1754, 0.6754, 0], ["Rh", "2c", 0, 0.5, 0.5], ["Rh", "8j", 0.0705, 0.2169, 0.5], ["Zn", "2a", 0, 0, 0], ["B", "4g", 0.374, 0.874, 0]], "relaxed_in": "r²SCAN", "starting_structure": "a calculated one from the Materials Cloud three-dimensional crystals database, as copied in the data set Massive Atomic Diversity"}, "ground_state": {"method": "r²SCAN", "program": "dft", "energy_above_hull_meV_per_atom": 0, "magnetic_order": "none"}, "notes_on_the_results": {"notes": ["Its heat of solution on B is −0.39 eV, counted from O₂ molecules, so dissolving it gives off heat. That is for the growth of the host that favours the solute most, with a chemical potential, counted from the element at 0 K, of −1.27 eV for B, in equilibrium with solid Sc₂Rh₆B from OQMD and solid ScRh₂Zn from OQMD. At saturation the heat on B is 4.48 eV, with chemical potentials, counted from the elements at 0 K, of −4.54 eV for O and −0.94 eV for B, in equilibrium with solid Sc₂O₃ from the Materials Project, solid RhZn from the Materials Project, solid Sc₂Rh₆B from OQMD and solid Rh₂ZnB from OQMD. That heat depends on how stable solid Sc₂Rh₆B and solid Rh₂ZnB really are, for which only a predicted structure was used. The higher the heat at saturation, the less dissolves there. The other elements' sites weren't calculated, and may be cheaper.", "Relaxing moves the nearest atoms: 6 Rh by 0.07 Å outwards on average. The O ends 0.78 Å off the site, and as nearest neighbours has 1 Sc at 1.95 Å and 4 Rh at 2.13 Å. By the cell's stress and the host's bulk modulus, each atom of O would swell the crystal by 4.1 Å³, or 31% of a mean atom's volume. This state has no moments, and no run started with one on the solute.", "No site between the atoms was calculated. The cell was relaxed again after the O had been pushed 0.3 Å off its place, so that no symmetry could hold it. That gained no more than 0.02 eV. A lower form may still have been missed. Zero-point motion and the entropy of vibrations are left out."]}, "run_times": {"this_property": ["Choice of a supercell: 3 s on 16 vCPUs (AMD EPYC).", "r²SCAN single point, 5 runs: from 13 s (20 atoms, 768 k-points) to 3.2 min (80 atoms, 192 k-points) on 16 vCPUs (AMD EPYC), summing to 6.2 min.", "r²SCAN relaxation in a fixed cell, 3 runs (80 atoms, 3×3×3 k-mesh): from 71 s (4 steps) to 3.2 min (6 steps) on 16 vCPUs (AMD EPYC), summing to 6.0 min.", "Together these used 3.3 vCPU-hours.", "Its runs, timed or not, include those on the perfect crystal, but not any shared ones behind its elements' energies and its competing phases."]}}